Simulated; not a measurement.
{"formula": "Y3Ni2Sn4", "space_group": "C2/m", "property": "plasma frequency and Fermi velocity", "method": {"name": "r²SCAN", "program": "The DFT code and BoltzTraP2 26.3.1", "known_error": "In our tests on 28 metals, its plasma frequencies missed the measured ones by 13% in the median and were mostly too high, most of all in the magnets Fe and FeSn, at 1.7 and 2.6 times the measured."}, "notes": ["BoltzTraP2 interpolated the bands from 757 irreducible k-points. The sums over the Fermi surface are at 300 K, without spin–orbit coupling. The plasma frequency is Drude's, unscreened. All electrons are taken to have one mean free path λ, which isn't calculated. Correlations that make electrons heavier are left out."], "caution": "The crystal's structure or ground state is in some doubt; see the notes after the results.", "structure": {"cell": {"a": 11.27, "b": 4.497, "c": 8.558, "beta": 103.92}, "sites": [["Y", "2a", 0, 0, 0], ["Y", "4i", 0.3508, 0, 0.3408], ["Ni", "4i", 0.4063, 0, 0.7206], ["Sn", "4i", 0.0739, 0, 0.3838], ["Sn", "4i", 0.2798, 0, 0.9156]], "relaxed_in": "r²SCAN", "starting_structure": "a guess, made by putting other elements into a known structure and scaling its cell"}, "values": {"plasma_frequency_eV": 2.53, "rms_fermi_velocity_1e5_m_per_s": 3.62, "resistivity_times_mean_free_path_1e-16_ohm_m2": 29.0, "lowest_plasma_frequency_eV": 2.11, "highest_plasma_frequency_eV": 3.03, "resistivity_times_mean_free_path_along_best_axis_1e-16_ohm_m2": 20.7, "resistivity_times_mean_free_path_along_worst_axis_1e-16_ohm_m2": 41.4}, "ground_state": {"method": "r²SCAN", "program": "dft", "energy_above_hull_meV_per_atom": 89, "magnetic_order": "none"}, "notes_on_the_results": {"notes": ["The plasma frequency is 3.03 eV at 4° from a, 2.37 along b and 2.11 at 4° from the normal to the ab plane, with a root mean square of 2.53. On their own k-mesh, these sums have 0.44 states per eV and atom at the Fermi level.", "The resistivity times λ is 20.7 × 10⁻¹⁶ Ω m² at 4° from a, 32.5 along b and 41.4 at 4° from the normal to the ab plane, with a harmonic mean of 29.0.", "The remaining notes are on the crystal's structure and ground state.", "Started from a learned potential's guess instead, DFT relaxes the crystal into another form, with space group C2/m and 22.60 Å³ per atom, which is 80 meV per atom lower.", "Another structure of this formula, one from Alexandria in space group C2/m too but with its atoms arranged differently, lies 80 meV per atom below the crystal."]}, "run_times": {"this_property": ["r²SCAN single point with band energies, 5 runs (9 atoms, 240 k-points): from 12 s (bands at 320 k-points) to 45 s (bands at 112 k-points) on 16 vCPUs, summing to 2.4 min.", "BoltzTraP2, band interpolation and Boltzmann transport, 3 runs (9 atoms, 6 bands): from 4 s (112 irreducible k-points) to 4 s (757 irreducible k-points) on 4 vCPUs (Intel Xeon), summing to 12 s.", "Together these used 38 vCPU-minutes."]}}